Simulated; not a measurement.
{"formula": "K3Ce2USe6", "space_group": "C2/m", "property": "orbital make-up of the electronic states", "method": {"name": "r²SCAN+rVV10, with Löwdin's projections of the states", "program": "our DFT code", "known_error": "In our tests on 61 crystals, our DFT code and VASP agreed within 0.05 eV on a centre and 1 point on a share nine times in ten, but another choice of orbitals often changes a share by 10 to 60% of itself, and typically moves a centre by 0.1 eV, or by 0.3 for an early metal's d and 0.7 for a metal's p."}, "notes": ["Our DFT code projects the states on free atoms' orbitals, made orthogonal by Löwdin's method, and our own script averages over energy, so counts and shares are approximate.", "A shell's centre is the mean energy of the middle 80% of its filled states, over all its element's atoms, and its marks are the means around their 10% and 90% points. Its count includes its share of the bonds, so a formally empty shell has one too.", "Energies are from the valence-band top, and states are counted down to −12 eV, or −17 for K 3p, Ce 5d, U 6d and Se 4p. A shell may have gaps between its marks, so its centre is a mean and needn't be a level. Weight in a distant band can pull a mark far out, and the centre too.", "In reality the 5f states of U are much changed by spin–orbit coupling and by correlation, which are left out, so their figures are only a rough guide.", "The shares of the highest filled and the lowest empty state are means over any states that are degenerate with them. Those within 0.3 eV can differ, since a flatter band nearby can outweigh that state.", "The rest of the states lies in shells that aren't named, such as most elements' outer s, or in no orbital, as between the atoms. Most metals' empty p shells aren't projected on, so their neighbours' counts and shares take in part of that weight.", "The d shells of Ce and U are wide enough to take in part of the neighbours' states, so their weight in the filled states can be too high.", "These states are calculated without spin–orbit coupling, which would split Ce 4f and Se 4p.", "The remaining notes are on the crystal's structure and ground state.", "r²SCAN leaves the 4f electron of trivalent Ce at the Fermi level, which can make an insulator a metal. A partly filled 4f shell has several states in r²SCAN, and a calculation can end in one that is up to 0.1 eV per atom above the lowest.", "A partly filled 5f shell has several states in r²SCAN, and a calculation can end in one that is up to 0.1 eV per atom above the lowest, with another gap and another ranking of the magnetic orders.", "The ground state's moments on uranium are the spins alone, without the orbital moments that spin–orbit coupling brings. The real moments on uranium, and their order, may be quite different, or they may vanish.", "r²SCAN puts the filled 5f levels of uranium too high and the empty ones too low, so the real gap may be much wider than r²SCAN's.", "r²SCAN+rVV10 can choose the wrong magnetic order, or give one to a crystal that really has none."], "caution": "The crystal's structure or ground state is in some doubt; see the notes after the results.", "values": {"filled_shells": {"K 3p": {"electrons_per_atom": 6.0, "centre_eV": -14.82, "lower_mark_eV": -14.9, "upper_mark_eV": -14.7}, "Ce 5d": {"electrons_per_atom": 1.7, "centre_eV": null, "lower_mark_eV": null, "upper_mark_eV": -2.8}, "Ce 4f": {"electrons_per_atom": 1.2, "centre_eV": -0.64, "lower_mark_eV": -2.6, "upper_mark_eV": -0.4}, "U 6d": {"electrons_per_atom": 1.9, "centre_eV": null, "lower_mark_eV": null, "upper_mark_eV": -3.0}, "U 5f": {"electrons_per_atom": 3.2, "centre_eV": -0.12, "lower_mark_eV": -1.8, "upper_mark_eV": 0.0}, "Se 4p": {"electrons_per_atom": 4.8, "centre_eV": -3.16, "lower_mark_eV": -4.1, "upper_mark_eV": -2.4}}, "shares_within_0.3_eV_of_the_valence_band_top_percent": {"U 5f": 92, "Se 4p": 2, "Ce 5d": 2, "Ce 4f": 2, "the rest": 1}, "shares_within_0.3_eV_of_the_conduction_band_bottom_percent": {"Ce 4f": 83, "Ce 5d": 6, "U 6d": 4, "Se 4p": 2, "U 5f": 2, "the rest": 3}, "shares_of_the_highest_filled_state_percent": {"U 5f": 89, "Ce 4f": 7, "Se 4p": 4, "Ce 5d": 1}, "shares_of_the_lowest_empty_state_percent": {"Ce 5d": 51, "U 6d": 26, "Se 4p": 8, "Ce 4f": 1, "the rest": 15}, "other_spins_edge_below_the_valence_band_top_eV": 2.09, "other_spins_edge_above_the_conduction_band_bottom_eV": 0.27, "top_and_bottom_have_opposite_spins": false}, "structure": {"cell": {"a": 7.538, "b": 13.056, "c": 7.953, "beta": 108.42}, "sites": [["K", "2a", 0, 0, 0], ["K", "4g", 0, 0.3326, 0], ["Ce", "4h", 0, 0.1666, 0.5], ["U", "2d", 0, 0.5, 0.5], ["Se", "4i", 0.2406, 0, 0.7139], ["Se", "8j", 0.2366, 0.3346, 0.7137]], "relaxed_in": "r²SCAN+rVV10", "starting_structure": "a calculated one from the Alexandria database"}, "ground_state": {"method": "r²SCAN+rVV10", "program": "our DFT code", "energy_above_hull_meV_per_atom": 0, "magnetic_order": "ferromagnetic", "kind_of_order_is_decided_in_this_method": false}, "notes_on_the_results": {"notes": ["Part of Ce 5d lies far down, among the s bands, which pull its lower mark down to −11.7 eV, and can pull its centre too, which comes out at −4.16 eV, so neither is given as a value.", "Part of U 6d lies far down, among the s bands, which pull its lower mark down to −13.2 eV, and can pull its centre too, which comes out at −4.62 eV, so neither is given as a value.", "The highest energy at which K 3p holds most of the states is −14.74 eV, and the next band begins 1.05 eV above that.", "The remaining notes are on the crystal's structure and ground state.", "The magnetic order is undecided, since the lowest states are too close to rank with confidence.", "The gap depends on the order: in r²SCAN+rVV10 and on the same k-points, another state, with opposed spins and no net moment, has a gap that is 0.09 eV wider."]}, "run_times": {"this_property": ["Our DFT code, r²SCAN+rVV10 single point with density of states (12 atoms, 100 k-points, 648-point k-mesh for the density of states, spin-polarised): 5.9 min on 16 vCPUs (Intel Xeon)."]}}